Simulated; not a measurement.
{"formula": "C5H5N5O", "space_group": "P2_1/c", "property": "band gap", "method": {"name": "HSE06, without phonons or spin–orbit coupling, but for the values that name the coupling", "program": "dft", "known_error": "In our tests on crystals of molecules or rare-gas atoms, HSE06's gap was 2 to 4.6 eV narrower than our G₀W₀'s and 3.8 narrower than one measured band gap, though 0.3 above one edge of absorption."}, "notes": ["Coordinates of k are in the reciprocal axes of the conventional cell."], "structure": {"cell": {"a": 4.979, "b": 8.899, "c": 14.065, "beta": 110.48}, "sites": [["C", "4e", 0.0257, 0.2408, 0.4368], ["C", "4e", 0.0773, 0.7219, 0.4098], ["C", "4e", 0.1233, 0.1681, 0.635], ["C", "4e", 0.2615, 0.6039, 0.6572], ["C", "4e", 0.2783, 0.0938, 0.5817], ["H", "4e", 0.1574, 0.1372, 0.7126], ["H", "4e", 0.1985, 0.6718, 0.2917], ["H", "4e", 0.3404, 0.0855, 0.4412], ["H", "4e", 0.3766, 0.5674, 0.4039], ["H", "4e", 0.3739, 0.5376, 0.7239], ["O", "4e", 0.4573, -0.009, 0.6183], ["N", "4e", 0.0622, 0.7082, 0.6575], ["N", "4e", 0.1187, 0.6893, 0.5096], ["N", "4e", 0.2247, 0.1371, 0.4818], ["N", "4e", 0.2318, 0.6466, 0.3655], ["N", "4e", 0.3064, 0.5872, 0.5707]], "relaxed_in": "r²SCAN+rVV10", "starting_structure": "a measured one from the Crystallography Open Database"}, "values": {"band_gap_eV": 4.33, "gap_type": "direct", "valence_top_at": "zone-boundary point k = (0.5, 0, 0)", "conduction_bottom_at": "zone-boundary point k = (0.5, 0, 0)", "least_direct_gap_eV": 4.33, "band_gap_with_spin_orbit_eV": 4.33}, "ground_state": {"method": "r²SCAN+rVV10", "program": "dft", "energy_above_hull_meV_per_atom": 152, "band_gap_eV": 3.53, "magnetic_order": "none"}, "notes_on_the_results": {"notes": ["Spin–orbit coupling doesn't change the gap in r²SCAN on this structure, and so is taken not to change HSE06's."]}, "run_times": {"this_property": ["HSE06 single point with band energies (64 atoms, 18 k-points, bands at 6 k-points): 63 s on 32 vCPUs (Intel Xeon).", "r²SCAN single point, 2 runs (64 atoms): 6 s (16 k-points) and 10 s (60 k-points) on 16 vCPUs (AMD EPYC).", "r²SCAN single point with band energies, 2 runs (64 atoms, 16 k-points): 15 s (bands at 17 k-points) and 35 s (bands at 75 k-points) on 16 vCPUs (Intel Xeon).", "r²SCAN+SOC single point with band energies (64 atoms, 16 k-points, with a search for the band edges over many further k-points): 51 s on 16 vCPUs (Intel Xeon).", "Together these used 65 vCPU-minutes.", "Of these, the runs added for a study of the band edges with spin–orbit coupling (methods run: r²SCAN, r²SCAN+SOC) used 31 vCPU-minutes.", "A calculation may also rest on runs that weren't added for it."]}}